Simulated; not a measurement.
{"formula": "Fe13Ga3", "space_group": "Amm2", "property": "magnetic ground state among collinear orders", "method": {"name": "r²SCAN", "program": "dft", "known_error": "On metals of V to Ni other than oxides and halides in our tests, it told rightly whether a magnet has a net moment or is an antiferromagnet in 82 of 96, made strong magnets' net moments 14% too large on average, and gave moments to 13 of 22 that have no magnetic order. Its competing phases and elements may have used any of our builds. Put on one zero, their energies agreed within 0.13 meV per atom in nine of ten, but about one magnetic run in fifty ended in another state."}, "notes": ["The moments are spins alone, and a site's is that within a sphere whose radius is about 0.4 of its atom's shortest bond.", "A label such as Fe1 counts that element's sites, in the structure's order.", "Moments that are too large can reverse the polarisation's sign, as they do in iron.", "r²SCAN puts the magnetic metals Cr, Fe and Co too low in energy beside many of their compounds, so one that has been made can seem unstable, most of all where that element is among its competing phases.", "In our tests r²SCAN made most magnetic metals' net moments too large, a few by over half. A weak moment can be several times too large, and even a large one may not be real."], "caution": "Some of these results are doubtful; see the notes after them.", "structure": {"cell": {"a": 8.188, "b": 5.702, "c": 8.298}, "sites": [["Fe", "2a", 0, 0, 0], ["Fe", "2a", 0, 0, 0.4878], ["Fe", "2b", 0.5, 0, 0.0238], ["Fe", "4c", 0.253, 0, 0.7493], ["Fe", "4d", 0, 0.2341, 0.7438], ["Fe", "4e", 0.5, 0.2523, 0.2801], ["Fe", "8f", 0.2474, 0.2495, 0.9964], ["Ga", "2b", 0.5, 0, 0.5345], ["Ga", "4c", 0.2446, 0, 0.2435]], "relaxed_in": "r²SCAN", "starting_structure": "a calculated one from the Alexandria database"}, "values": {"magnetic_order": "ferromagnetic", "kind_of_order_is_decided_in_this_method": true, "net_moment_μB_per_formula_unit": 33.76, "magnetisation_T": 2.03, "site_moments_μB": {"Fe1": 2.76, "Fe2": 2.79, "Fe3": 2.72, "Fe4": 2.69, "Fe5": 2.77, "Fe6": 2.71, "Fe7": 2.75, "Ga1": -0.12, "Ga2": -0.11}, "spin_polarisation_at_fermi_level_percent": -43, "list_of_orders": [{"order": "parallel spins", "energy_meV_per_magnetic_atom": 0}, {"order": "spins opposed in none of the Fe4–Fe5 pairs at 2.46 Å, all of the Fe3–Fe6 pairs at 2.46 Å, none of the Fe1–Fe7 pairs at 2.48 Å, none of the Fe4–Fe6 pairs at 2.48 Å and none of the Fe2–Fe7 pairs at 2.48 Å", "energy_meV_per_magnetic_atom": 120}, {"order": "spins opposed in none of the Fe4–Fe5 pairs at 2.46 Å, none of the Fe3–Fe6 pairs at 2.46 Å, all of the Fe1–Fe7 pairs at 2.48 Å, none of the Fe4–Fe6 pairs at 2.48 Å and none of the Fe2–Fe7 pairs at 2.48 Å", "energy_meV_per_magnetic_atom": 121}, {"order": "spins opposed in all of the Fe4–Fe5 pairs at 2.46 Å, none of the Fe3–Fe6 pairs at 2.46 Å, none of the Fe1–Fe7 pairs at 2.48 Å, none of the Fe4–Fe6 pairs at 2.48 Å and none of the Fe2–Fe7 pairs at 2.48 Å", "energy_meV_per_magnetic_atom": 169}]}, "ground_state": {"method": "r²SCAN", "program": "dft", "energy_above_hull_meV_per_atom": 15}, "notes_on_the_results": {"notes": ["By their coarse meshes of k-points, the list's energies can be several meV off.", "The polarisation is averaged over about 0.1 eV, and is negative since it favours the minority spin.", "This is the lowest state found from 50 collinear starts. The list's distances and energies, per Fe, are from rougher runs with fewer k-points, on the structure relaxed from parallel spins. With the two compared states relaxed and with the full k-points, the best other state lies 116 meV per Fe higher. The list leaves out further states, from +126 up."]}}